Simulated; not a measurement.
{"formula": "Pd3As2", "space_group": "Ibam", "property": "electric field gradients and quadrupole couplings", "method": {"name": "r²SCAN", "program": "dft", "known_error": "In our tests on 74 crystals, 83 quadrupole couplings of various elements lay typically 10% from the measured ones, and within 25% four times in five, though small ones can be far off."}, "notes": ["The gradients are for atoms at rest. Vzz is the tensor's principal value of largest size. A coupling is the size of eQVzz/h, for the isotope's tabulated quadrupole moment Q (Stone, IAEA, INDC(NDS)-0833, 2021). A site's number counts its element's sites in the structure's order."], "caution": "Some of these results are doubtful; see the notes after them.", "values": {"sites": {"Pd1": {"Vzz_1e21_V_per_m2": null}, "Pd2": {"Vzz_1e21_V_per_m2": null}, "As": {"Vzz_1e21_V_per_m2": 7.35, "asymmetry": 0.46, "Vzz_axis": "along c", "isotope": "75As", "quadrupole_coupling_size_MHz": 55.3, "highest_NQR_line_MHz": 28.6}}}, "structure": {"cell": {"a": 6.317, "b": 10.271, "c": 5.147}, "sites": [["Pd", "4a", 0, 0, 0.25], ["Pd", "8j", 0.1283, 0.3867, 0], ["As", "8j", 0.2432, 0.148, 0]], "relaxed_in": "r²SCAN", "starting_structure": "a calculated one from the Alexandria database"}, "ground_state": {"method": "r²SCAN", "program": "dft", "energy_above_hull_meV_per_atom": 17, "magnetic_order": "none"}, "notes_on_the_results": {"notes": ["In 10²¹ V/m², Vzz comes out as −9.3 (asymmetry 0.57) at Pd1 and +4.68 (asymmetry 0.49) at Pd2. That isn't given as a value, since it's what is left of large parts that cancel, on which our codes have disagreed.", "By Löwdin's projections, As's p orbital along the axis of Vzz holds 1.08 electrons, and the two across it 1.17 each on average. These counts move charge from anions to cations, so they compare only between sites with like neighbours, and to about 0.03 electron. In our tests an imbalance of under 0.2 electron followed the gradient poorly."]}, "run_times": {"this_property": ["r²SCAN single point with electric field gradients, 2 runs (10 atoms): 12 s (1,280 k-points) and 25 s (2,400 k-points) on 16 vCPUs (AMD EPYC).", "r²SCAN single point (10 atoms, 576 k-points): 32 s on 4 vCPUs (AMD EPYC).", "Together these used 12 vCPU-minutes."]}}